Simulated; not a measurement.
{"material": "amorphous In₅₄Sn₂₅Zn₂₁ oxide", "nominal_atomic_percent": {"In": 21.43, "O": 60.32, "Sn": 9.92, "Zn": 8.33}, "how_its_cells_were_made": "The learned potential PET-MAD-S 1.6 cooled 6 melts of about 101 atoms (starting temperature 3300 to 4200 K) at 82 to 230 K/ps, with its pressure corrected to DFT's, to 45% of their starting temperature, and then to 300 K in a few ps. VASP, in r²SCAN+rVV10 without spin, then relaxed each glass's atoms and volume at 0 K. Springs kept the hot anions from pairing. So fast a quench leaves more disorder than a real glass has, and the composition may really crystallise or unmix.", "cell": "Number 3 of 6. One cell's values scatter about the glass's.", "atoms_in_the_cell": {"In": 22, "O": 61, "Sn": 10, "Zn": 8}, "structure": {"method": "A learned potential's quench, last relaxed in r²SCAN+rVV10 by our DFT code.", "cubic_cell_side_angstrom": 10.837, "positions_angstrom": {"In": [[6.05, 8.47, 1.74], [0.22, 2.65, 5.19], [6.17, 10.7, 4.88], [1.27, 6.84, 4.45], [6.18, 0.44, 9.13], [4.56, 2.18, 2.78], [4.1, 5.46, 1.9], [8.67, 8.57, 3.9], [2.26, 2.59, 0.35], [7.95, 8.82, 9.91], [2.88, 9.95, 2.78], [0.11, 4.71, 2.39], [3.36, 10.54, 10.74], [9.12, 5.47, 5.8], [8.59, 3.11, 8.39], [8.21, 2.85, 2.83], [6.63, 3.1, 5.78], [6.46, 5.92, 4.05], [3.55, 6.57, 7.32], [3.93, 2.64, 8.11], [0.05, 0.6, 2.15], [6.56, 5.64, 8.55]], "O": [[10.57, 9.66, 7.25], [2.54, 8.36, 7.38], [6.94, 9.74, 3.12], [1.3, 0.19, 3.79], [6.2, 4.86, 0.98], [2.86, 2.79, 3.93], [7.66, 1.72, 7.03], [2.31, 0.03, 6.29], [10.63, 8.3, 4.78], [2.05, 2.76, 9.02], [7.72, 7.02, 2.53], [0.65, 6.76, 1.48], [7.42, 2.11, 9.9], [10.49, 2.7, 3.23], [10.55, 6.19, 7.22], [9.2, 7.21, 0.04], [0.45, 1.51, 0.25], [4.64, 9.57, 9.26], [5.08, 4.29, 3.57], [4.32, 0.33, 3.95], [1.89, 3.08, 6.37], [4.05, 3.51, 1.03], [0.12, 4.87, 9.52], [10.65, 5.34, 4.35], [4.62, 3.43, 6.28], [9.01, 4.45, 1.64], [3.09, 1.03, 1.55], [8.92, 1.21, 1.65], [2.51, 8.57, 4.38], [2.53, 5.43, 8.73], [5.35, 3.99, 9.06], [9.82, 1.33, 8.62], [8.24, 5.01, 9.68], [3.48, 6.61, 0.24], [7.56, 10.02, 8.2], [8.1, 7.37, 8.29], [4.84, 0.82, 7.37], [2.16, 10.57, 9.01], [4.2, 9.25, 1.31], [7.56, 4.56, 7.08], [4.58, 1.55, 10.02], [10.24, 0.76, 5.55], [5.27, 7.14, 8.25], [2.12, 5.62, 6.07], [6.36, 2.09, 1.68], [1.57, 4.39, 0.98], [10.12, 3.64, 6.86], [9.81, 9.44, 2.35], [7.76, 7.1, 5.31], [0.62, 7.59, 9.74], [2.54, 5.53, 3.39], [6.79, 1.75, 4.22], [9.78, 9.8, 10.34], [6.77, 10.17, 0.16], [6.54, 7.38, 10.81], [5.19, 9.14, 6.06], [1.46, 9.76, 1.14], [7.84, 4.3, 4.41], [4.7, 6.14, 5.54], [8.01, 9.85, 5.62], [5.03, 7.14, 3.03]], "Sn": [[10.74, 8.53, 0.81], [0.72, 9.95, 5.44], [3.46, 4.46, 4.92], [1.05, 4.49, 7.64], [7.88, 5.88, 0.84], [8.99, 0.15, 7.06], [3.73, 9.97, 7.45], [5.8, 3.11, 10.83], [9.74, 6.41, 9.03], [1.66, 5.96, 10.57]], "Zn": [[9.32, 0.95, 10.56], [4.3, 7.91, 4.73], [2.89, 1.26, 5.02], [0.85, 1.16, 9.06], [7.1, 8.38, 6.79], [4.69, 7.73, 10.05], [7.25, 0.29, 1.74], [1.01, 9.02, 8.52]]}}, "density": {"method": "The volume that VASP's r²SCAN+rVV10 gave after the learned potential's quench.", "known_error": "It was 4% from the measured density (root mean square) in 45 oxide glasses and dense films.", "g_per_cm3": 6.8}, "thermal_conductivity": {"method": "Calculated by the harmonic theory of Allen and Feldman, in r²SCAN+rVV10 without spin, by our plane-wave PAW DFT code. That relaxed the cell's atoms again at its volume, to 0.003 eV/Å, and found its force constants by perturbation theory, at 500 eV and Γ. They were interpolated to 4×4×4 wavevectors, with the long-ranged forces of the Born charges. A mode's diffusivity sums its couplings to the others by the heat flux, and we gave that sum's delta function a Gaussian's standard deviation of 1 meV, which is four spacings of the lower half of the modes. The modes have Bose–Einstein statistics, and the structure is frozen at every temperature. Anharmonicity, the long free paths of sound waves, any electrons' heat and a film's interfaces are left out.", "known_error": "It usually reads low, and it failed its check on films. For about 55 bulk oxide glasses at room temperature, it gave a median 0.8 of the measured value, and 0.65 to 1.1 for eight in ten. About a quarter of those were measured as diffusivities, which we multiplied by our own heat capacities. For 19 oxide and nitride films the median was 0.8 too, but that range was 0.5 to 1.6, and it predicted the changes between one laboratory's films no better than assuming none. In–Zn and In–Ga–Zn oxides read 0.45 to 0.75, and no oxide of Hf or Zr could be checked. Other temperatures are nearly unchecked, and the cold values can be much lower still, as Si₃N₄'s was at 100 K.", "at_300_k_w_per_m_k": 0.836, "along_x_y_and_z_at_300_k_w_per_m_k": [0.812, 0.825, 0.872], "by_temperature_w_per_m_k": {"100 K": 0.457, "150 K": 0.607, "200 K": 0.713, "250 K": 0.786, "300 K": 0.836, "400 K": 0.897, "500 K": 0.929, "600 K": 0.948}}, "dielectric_response": {"method": "Perturbation theory in r²SCAN+rVV10 by our DFT code, on a shifted 2×2×2 mesh, with the ions' part from the harmonic modes at Γ. One soft mode can dominate that part in a cell.", "known_error": "These weren't themselves checked against measurements. In 356 oxide cells both constants were a median 2% above those of a method in VASP, whose static constant erred by about 25% against measured oxides. That one was 1.6 to 1.8 times too high for five of nine films with much La or Zr, and only 0.4 to 0.6 of the four highest measured constants, those of Nb₂O₅, SrTa₂O₆, LaLuO₃ and a bismuth borate.", "electronic_dielectric_constant": 4.45, "static_dielectric_constant": 15.8, "mean_born_charges_e": {"In": 3.31, "O": -2.15, "Sn": 4.04, "Zn": 2.21}}, "notes_on_the_results": {"remarks": ["3 of the 6 melts showed Bragg peaks at first, and ended amorphous only when cooled again, faster."]}, "run_times": ["r²SCAN+rVV10 relaxation, perturbation theory with a field and Allen–Feldman sums in our DFT code (101 atoms): 712 s on 16 vCPUs (AMD EPYC)."]}